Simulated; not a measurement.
{"formula": "In3GaAs4", "space_group": "P-43m", "property": "point defect", "of": {"defect": "O on As's site"}, "method": {"name": "r²SCAN+rVV10 supercell at one k-point, searched from several starting structures in PBEsol, corrected for its size, and set against HSE06's band edges", "program": "VASP 6.6.1, with our DFT code for the band edges and the permittivity, and pydefect 0.10.1 for the correction", "known_error": "Twenty donors' levels were 0.15 eV from measured ones on average, but the seven deeper than 0.1 eV were 0.4 off and the worst 1.4; formation energies were 0.5 eV off for Schottky and Frenkel pairs, nearly all in halides, and a like calculation of neutral oxygen vacancies was 0.8 eV off."}, "notes": ["Charges from +1 to −3 were calculated, in a supercell of 48 atoms whose images lie 10.3 Å apart. There, at one mean-value k-point, away from Γ, VASP relaxed 18 defect structures with PBEsol, and then, with r²SCAN+rVV10, the best at each charge that the defect held. A relaxation stops, often at its first step in the second functional, once it is predicted to gain under 4 meV more in the first or 8 meV in the second, and that gain is counted. One that runs out of steps may have up to 50 meV left. The size correction (after Kumagai and Oba) uses a static permittivity of 14.5, from our DFT code's perturbation theory with r²SCAN. That functional gives this crystal a direct gap of only 0.28 eV, so the permittivity is a rough one, from a coarse k-mesh that avoids the points of high symmetry.", "O₂ is taken as no richer than at 1000 K and 1 bar, and all else is at 0 K."], "caution": "Some of these results are doubtful; see the notes after them.", "values": {"host_band_gap_eV": 0.58, "stable_charges": [1, 0], "transition_levels": [{"charges": "+1/0", "above_valence_band_eV": 0.58, "below_conduction_band_eV": 0.0, "kind": "shallow donor"}], "formation_energy_with_fermi_level_at_valence_band_top_eV": {"+1": 1.47, "0": 2.05, "-1": 2.97}, "formation_energy_with_fermi_level_in_mid_gap_eV": 1.76, "growth_for_these_energies": {"favours_the_defect": "most", "chemical_potentials_from_elements_at_0_K_eV": {"O": -3.47, "As": -0.72}, "in_equilibrium_with": ["the phases into which the crystal would decompose, in its place", "elemental In", "solid InAs from the Materials Project", "solid Ga₂O₃ from the Materials Project"]}}, "structure": {"cell": {"a": 5.973}, "sites": [["In", "3c", 0, 0.5, 0.5], ["Ga", "1a", 0, 0, 0], ["As", "4e", 0.2395, 0.2395, 0.2395]], "relaxed_in": "r²SCAN+rVV10", "starting_structure": "an ordered model of a disordered alloy, made by putting other elements into a structure from the Materials Project or the Crystallography Open Database and relaxing it with the learned potential PET-OMat"}, "ground_state": {"method": "r²SCAN+rVV10", "program": "our DFT code", "energy_above_hull_meV_per_atom": 15, "magnetic_order": "none"}, "notes_on_the_results": {"notes": ["Aligned by the mean electrostatic potential, HSE06's valence-band top lies 0.14 eV below r²SCAN+rVV10's, and its conduction-band bottom 0.18 eV above r²SCAN+rVV10's, whose gap is 0.26 eV with the supercell's settings. Unless it is said below, a deep level stays put while those edges move, so its depth changes by that edge's shift.", "The level (+1/0) is shallow: no deeper state of its electron was found by a search that began in PBEsol, and a hydrogen-like model with a calculated band mass of 0.052 free-electron masses binds it by under 0.01 eV. No negative state was found to be stable in the gap (though the crossing (+1/−1) lies only 0.17 eV inside the conduction band).", "At a charge of +1, it has 1 Ga at 2.09 Å and 3 In at 2.36 Å, where As had 1 Ga at 2.48 Å and 3 In at 2.62 Å.", "At a charge of −1 it or the atoms near it can rearrange, but the best such structure that was found misses being stable by 0.33 eV where it comes nearest: it has 1 Ga at 1.92 Å and 3 In at 2.21 to 2.54 Å, where As had 1 Ga at 2.48 Å and 3 In at 2.62 Å, and lies 0.6 Å off the site.", "These energies put the crystal 15 meV per atom above its competing phases of other formulas, which is within the functional's error, so it is taken as level with them, which narrows the chemical potentials' range or fixes them.", "With the Fermi level at the valence-band top, the formation energy is 4.67 eV at a charge of −2 and 6.46 eV at −3. By these runs those charges are never stable, and in a larger cell the defect may not keep them.", "A DX centre isn't ruled out, since the search has missed that deep state of charge −1 in other such donors. With so narrow a gap in r²SCAN the bands are far from parabolic, so the band mass is rough, and so is a shallow level's depth. Only the nearest neighbours are listed, so longer bonds may be left out.", "The remaining notes are on the crystal's structure and ground state.", "In r²SCAN+rVV10, a gap as narrow as this crystal's is often half the real one, or less."]}, "run_times": {"this_property": ["Our DFT code, r²SCAN single point, 2 runs (8 atoms): 9 s (54 k-points) and 15 s (256 k-points) on 4 vCPUs (Intel Xeon).", "Our DFT code, r²SCAN single point with band energies, 4 runs (8 atoms): from 9 s (5×5×5 k-mesh, bands at 4 k-points) to 16 s (108 k-points, bands at 51 k-points) on 4 vCPUs, summing to 47 s.", "Our DFT code, HSE06 single point with band energies, 2 runs (8 atoms, 5×5×5 k-mesh): 37 s (bands at 1 k-point) and 44 s (bands at 3 k-points) on 16 vCPUs (AMD EPYC).", "Our DFT code, r²SCAN DFPT permittivity and Born charges with their ground state (8 atoms, 54 k-points): 3.3 min on 4 vCPUs (Intel Xeon).", "Our DFT code, r²SCAN DFPT Γ-point phonons with their ground state (8 atoms, 54 k-points): 17 min on 4 vCPUs (Intel Xeon).", "pydefect, finite-size charge corrections, 19 runs: 2 to 3 s each on 4 vCPUs (Intel Xeon), summing to 39 s.", "Its runs, timed or not, include those on the perfect crystal, and any on an element, but not those behind its hull of competing phases."]}}